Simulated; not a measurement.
{"series": "H₂ molecules in amorphous In–Ga–Zn oxides with In:Zn = 1:2", "what_changes": "Ga's share of the cations, and the rate of cooling where the members' names differ in it", "about": "These values are gathered from the members' own records, and the series may have further members that aren't given here. A pair of members is compared in the methods that have both. The methods disagree on it if two put it in opposite orders, each by more than any stated margin, and it's otherwise too close to tell if one is within that margin. Signs are counted likewise. A percentage is null where the mean size is within the margin. Agreement between methods doesn't show that they're right.", "quantities": [{"quantity": "the mean over sites of the formation energy at charge 0, where H₂ stays whole, in eV", "methods_and_checks": ["Plane-wave PAW DFT, in periodic amorphous cells of about 72 metal atoms that a learned potential quenched and r²SCAN relaxed. r²SCAN found the structures, and the hybrids are single points there. DD-PBE0 has 1/ε∞ of exact exchange, and HISS is a double range-separated hybrid. \"HSE06, relaxed\" is no single point, but has each structure converged again in HSE06. At each charge DFT relaxed starting structures about the site, and for a full shell that stayed there a learned potential proposed more. The lowest form at the site was taken, which needn't be the lowest in the cell. Where hops were searched, it then settled, step by step, into any lower minimum that it reaches with its electrons kept, either over less than 0.2 eV or, if that minimum is no hop away, by a way no higher than its lowest hop. Values are for the settled form unless they say otherwise. Only intact H₂ was searched, and a split pair may lie lower. Its turning is treated as a harmonic vibration, which is crude in a wide void. A formation energy has the Fermi level at the conduction edge, counts O from ½O₂ and H from ½H₂ at rest, and has Kumagai and Oba's correction for a charge's images. A level (q/q′) is the Fermi level at which those charges tie. Levels are counted from the same method's conduction edge in the perfect cell, with its atoms at rest, so a negative one is in the gap and a positive one in the band. A site that has no such form, as one that traps nothing, has no value. Two sites of a cell that give the same values, as where they lead to one form, count once. The methods share their sites, so they can agree on a difference that is only the sites' scatter, and the margin is only about one standard error of a difference. From each method's conduction edge, 29 levels lay on average 0.57 eV higher in r²SCAN than in the RPA with G₀W₀'s edge, and 0.40 higher in HSE06 (19 and 14% of G₀W₀'s gap). DD-PBE0's and HISS's differed from the RPA's by 2 and 5% of it (root mean squares), though their gaps are 17% wider. In a larger sample r²SCAN's offset from the RPA was about 60% greater in Ga₂O₃ than in In-rich films, and HSE06's 35% (from seven and eight levels), so both probably understate a fall in levels with Ga. Shallow forms may ionise in a larger cell, and are commonest in films with little Ga. We found no measured energy of H₂ in such a film, so that is unchecked. In crystalline ZnO, r²SCAN's harmonic H–H stretch was 1.4% under the one that measured lines imply."], "members": [{"member": "In:Ga:Zn = 1:0:2, cooled at 10 K/ps", "note": "Over 6 of 7 sites, with a standard error of about 0.06.", "r²SCAN": 0.26, "HSE06": 0.38, "DD-PBE0": 0.37, "HISS": 0.31, "HSE06, relaxed": 0.38}, {"member": "In:Ga:Zn = 1:1:2, cooled at 30 K/ps", "note": "Over 7 of 8 sites, with a standard error of about 0.06.", "r²SCAN": 0.11, "HSE06": 0.21, "DD-PBE0": 0.2, "HISS": 0.15, "HSE06, relaxed": 0.21}, {"member": "In:Ga:Zn = 1:3:2, cooled at 10 K/ps", "note": "Over 8 of 8 sites, with a standard error of about 0.03.", "r²SCAN": 0.11, "HSE06": 0.23, "DD-PBE0": 0.22, "HISS": 0.18, "HSE06, relaxed": 0.23}], "agreement": {"margin": 0.08, "all methods": {"on_each_member's_sign": {"agree": 3, "disagree": 0}, "on_each_pair's_order": {"agree": 2, "disagree": 0, "too_close_to_tell": 1}}, "HSE06 against r²SCAN": {"on_each_member's_sign": {"agree": 3, "disagree": 0}, "on_each_pair's_order": {"agree": 2, "disagree": 0, "too_close_to_tell": 1}, "mean_difference": 0.113, "mean_absolute_difference_as_percent_of_the_mean_size": 70.8, "mean_absolute_difference_in_changes_between_members_as_percent_of_their_mean_size": 13.3}, "DD-PBE0 against r²SCAN": {"on_each_member's_sign": {"agree": 3, "disagree": 0}, "on_each_pair's_order": {"agree": 2, "disagree": 0, "too_close_to_tell": 1}, "mean_difference": 0.103, "mean_absolute_difference_as_percent_of_the_mean_size": 64.6, "mean_absolute_difference_in_changes_between_members_as_percent_of_their_mean_size": 13.3}, "HISS against r²SCAN": {"on_each_member's_sign": {"agree": 3, "disagree": 0}, "on_each_pair's_order": {"agree": 2, "disagree": 0, "too_close_to_tell": 1}, "mean_difference": 0.0533, "mean_absolute_difference_as_percent_of_the_mean_size": 33.3, "mean_absolute_difference_in_changes_between_members_as_percent_of_their_mean_size": 20.0}, "HSE06, relaxed against r²SCAN": {"on_each_member's_sign": {"agree": 3, "disagree": 0}, "on_each_pair's_order": {"agree": 2, "disagree": 0, "too_close_to_tell": 1}, "mean_difference": 0.113, "mean_absolute_difference_as_percent_of_the_mean_size": 70.8, "mean_absolute_difference_in_changes_between_members_as_percent_of_their_mean_size": 13.3}}}, {"quantity": "the mean over sites of the barrier of the lowest hop found at charge 0 (from H₂ to one H on metal and a hydroxyl), in eV", "methods_and_checks": ["Plane-wave PAW DFT, in periodic amorphous cells of about 72 metal atoms that a learned potential quenched and r²SCAN relaxed. r²SCAN found the structures, and the hybrids are single points there. DD-PBE0 has 1/ε∞ of exact exchange, and HISS is a double range-separated hybrid. \"HSE06, relaxed\" is no single point, but has each structure converged again in HSE06. At each charge DFT relaxed starting structures about the site, and for a full shell that stayed there a learned potential proposed more. The lowest form at the site was taken, which needn't be the lowest in the cell. Where hops were searched, it then settled, step by step, into any lower minimum that it reaches with its electrons kept, either over less than 0.2 eV or, if that minimum is no hop away, by a way no higher than its lowest hop. Values are for the settled form unless they say otherwise. Only intact H₂ was searched, and a split pair may lie lower. Its turning is treated as a harmonic vibration, which is crude in a wide void. A hop moves an O or H by over 1.5 Å to another site, or changes what an H is bonded to. It keeps any trapped electrons at every minimum and saddle on its way, and in r²SCAN has a barrier back of at least 0.15 eV. Its barrier is r²SCAN's highest saddle over the start, with no zero-point energy or correction for images. Where it has several, those within 0.1 eV of that one were tested too, and some lower ones, as where its prefactor is large. Its rate adds the waiting time over any of them that lengthens the wait by a quarter or more in some method. An untested one may still be the slowest. A rate is along that one way, and counts no time in any minimum but the start. A hop's end may fall further. A single hop may be undone, so these aren't the activation energies of diffusion. A hop is a site's lowest of its sort in r²SCAN, even where the defect would sooner ionise. A site has no value where none of that sort was converged, and may have none where its search suggests a lower one, so those that have one needn't be typical. Nor has it one in a method in which the hop is shallow, with a filled level at its start or a counted saddle over the conduction edge or within 0.3 eV of it. Two sites of a cell that give the same values, as where they lead to one form, count once. The methods share their sites, so they can agree on a difference that is only the sites' scatter, and the margin is only about one standard error of a difference. Against the RPA at the same structures, 36 barriers of defects with H were on average 12% lower in r²SCAN, and 7 to 8% in HSE06 and DD-PBE0, while HISS's scattered by 12%. For 24 of bare vacancies, the root mean square difference was 5% in HSE06 and DD-PBE0, 10% in r²SCAN and 14% in HISS. Converged again in cells eight times as large, in r²SCAN at the lower cutoff, 61 barriers moved by 0.10 eV (root mean square; 12% of their mean), and most where the defect rearranges the film widely. Nine more had saddles whose filled level lay over r²SCAN's conduction edge or within 0.3 eV of it, and at least four of those ionised. Even with their electrons kept at the defect, the nine fell by 25% on average (17% in HSE06 at those structures), and two by over 75%. We found no measured barrier or rate that is known to be this defect's, so these values are unchecked. Models of films' anneals and transistors' drift that were built on like calculations have missed their tests against measurements."], "members": [{"member": "In:Ga:Zn = 1:0:2, cooled at 10 K/ps", "note": "Over 6 of 7 sites, with a standard error of about 0.04.", "r²SCAN": 0.38, "HSE06": 0.4, "DD-PBE0": 0.4, "HISS": 0.47, "HSE06, relaxed": 0.4}, {"member": "In:Ga:Zn = 1:1:2, cooled at 30 K/ps", "note": "Over 7 of 8 sites, with a standard error of about 0.03.", "r²SCAN": 0.5, "HSE06": 0.51, "DD-PBE0": 0.52, "HISS": 0.57, "HSE06, relaxed": 0.51}, {"member": "In:Ga:Zn = 1:3:2, cooled at 10 K/ps", "note": "Over 8 of 8 sites, with a standard error of about 0.06.", "r²SCAN": 0.77, "HSE06": 0.81, "DD-PBE0": 0.84, "HISS": 0.95, "HSE06, relaxed": 0.81}], "agreement": {"margin": 0.08, "all methods": {"on_each_member's_sign": {"agree": 3, "disagree": 0}, "on_each_pair's_order": {"agree": 3, "disagree": 0}}, "HSE06 against r²SCAN": {"on_each_member's_sign": {"agree": 3, "disagree": 0}, "on_each_pair's_order": {"agree": 3, "disagree": 0}, "mean_difference": 0.0233, "mean_absolute_difference_as_percent_of_the_mean_size": 4.2, "mean_absolute_difference_in_changes_between_members_as_percent_of_their_mean_size": 7.7}, "DD-PBE0 against r²SCAN": {"on_each_member's_sign": {"agree": 3, "disagree": 0}, "on_each_pair's_order": {"agree": 3, "disagree": 0}, "mean_difference": 0.0367, "mean_absolute_difference_as_percent_of_the_mean_size": 6.7, "mean_absolute_difference_in_changes_between_members_as_percent_of_their_mean_size": 12.8}, "HISS against r²SCAN": {"on_each_member's_sign": {"agree": 3, "disagree": 0}, "on_each_pair's_order": {"agree": 3, "disagree": 0}, "mean_difference": 0.113, "mean_absolute_difference_as_percent_of_the_mean_size": 20.6, "mean_absolute_difference_in_changes_between_members_as_percent_of_their_mean_size": 28.2}, "HSE06, relaxed against r²SCAN": {"on_each_member's_sign": {"agree": 3, "disagree": 0}, "on_each_pair's_order": {"agree": 3, "disagree": 0}, "mean_difference": 0.0233, "mean_absolute_difference_as_percent_of_the_mean_size": 4.2, "mean_absolute_difference_in_changes_between_members_as_percent_of_their_mean_size": 7.7}}}, {"quantity": "the mean over sites of log10 of the rate per second of the lowest hop found at charge 0 (from H₂ to one H on metal and a hydroxyl), at 400 °C", "methods_and_checks": ["Plane-wave PAW DFT, in periodic amorphous cells of about 72 metal atoms that a learned potential quenched and r²SCAN relaxed. r²SCAN found the structures, and the hybrids are single points there. DD-PBE0 has 1/ε∞ of exact exchange, and HISS is a double range-separated hybrid. \"HSE06, relaxed\" is no single point, but has each structure converged again in HSE06. At each charge DFT relaxed starting structures about the site, and for a full shell that stayed there a learned potential proposed more. The lowest form at the site was taken, which needn't be the lowest in the cell. Where hops were searched, it then settled, step by step, into any lower minimum that it reaches with its electrons kept, either over less than 0.2 eV or, if that minimum is no hop away, by a way no higher than its lowest hop. Values are for the settled form unless they say otherwise. Only intact H₂ was searched, and a split pair may lie lower. Its turning is treated as a harmonic vibration, which is crude in a wide void. A hop moves an O or H by over 1.5 Å to another site, or changes what an H is bonded to. It keeps any trapped electrons at every minimum and saddle on its way, and in r²SCAN has a barrier back of at least 0.15 eV. Its barrier is r²SCAN's highest saddle over the start, with no zero-point energy or correction for images. Where it has several, those within 0.1 eV of that one were tested too, and some lower ones, as where its prefactor is large. Its rate adds the waiting time over any of them that lengthens the wait by a quarter or more in some method. An untested one may still be the slowest. A rate is along that one way, and counts no time in any minimum but the start. A hop's end may fall further. A single hop may be undone, so these aren't the activation energies of diffusion. A hop is a site's lowest of its sort in r²SCAN, even where the defect would sooner ionise. A site has no value where none of that sort was converged, and may have none where its search suggests a lower one, so those that have one needn't be typical. Nor has it one in a method in which the hop is shallow, with a filled level at its start or a counted saddle over the conduction edge or within 0.3 eV of it. Rates are from harmonic transition-state theory with quantum modes and no thermal expansion, times Skodje and Truhlar's tunnelling factor for a parabolic barrier. A prefactor is one saddle's rate divided by exp(−barrier/kT), so it includes the zero-point energy, which the barrier leaves out. Every method's rate has r²SCAN's prefactor, in which any other mode within 15 cm⁻¹ of zero counts as 15. Two sites of a cell that give the same values, as where they lead to one form, count once. The methods share their sites, so they can agree on a difference that is only the sites' scatter, and the margin is only about one standard error of a difference. Against the RPA at the same structures, 36 barriers of defects with H were on average 12% lower in r²SCAN, and 7 to 8% in HSE06 and DD-PBE0, while HISS's scattered by 12%. For 24 of bare vacancies, the root mean square difference was 5% in HSE06 and DD-PBE0, 10% in r²SCAN and 14% in HISS. Converged again in cells eight times as large, in r²SCAN at the lower cutoff, 61 barriers moved by 0.10 eV (root mean square; 12% of their mean), and most where the defect rearranges the film widely. Nine more had saddles whose filled level lay over r²SCAN's conduction edge or within 0.3 eV of it, and at least four of those ionised. Even with their electrons kept at the defect, the nine fell by 25% on average (17% in HSE06 at those structures), and two by over 75%. We found no measured barrier or rate that is known to be this defect's, so these values are unchecked. Models of films' anneals and transistors' drift that were built on like calculations have missed their tests against measurements."], "members": [{"member": "In:Ga:Zn = 1:0:2, cooled at 10 K/ps", "note": "Over 6 of 7 sites, with a standard error of about 0.24.", "r²SCAN": 9.4, "HSE06": 9.3, "DD-PBE0": 9.3, "HISS": 8.8, "HSE06, relaxed": 9.3}, {"member": "In:Ga:Zn = 1:1:2, cooled at 30 K/ps", "note": "Over 7 of 8 sites, with a standard error of about 0.52.", "r²SCAN": 8.4, "HSE06": 8.3, "DD-PBE0": 8.3, "HISS": 7.8, "HSE06, relaxed": 8.3}, {"member": "In:Ga:Zn = 1:3:2, cooled at 10 K/ps", "note": "Over 7 of 8 sites, with a standard error of about 0.44.", "r²SCAN": 7.0, "HSE06": 6.6, "DD-PBE0": 6.4, "HISS": 5.6, "HSE06, relaxed": 6.6}], "agreement": {"margin": 0.74, "all methods": {"on_each_member's_sign": {"agree": 3, "disagree": 0}, "on_each_pair's_order": {"agree": 3, "disagree": 0}}, "HSE06 against r²SCAN": {"on_each_member's_sign": {"agree": 3, "disagree": 0}, "on_each_pair's_order": {"agree": 3, "disagree": 0}, "mean_difference": -0.2, "mean_absolute_difference_as_percent_of_the_mean_size": 2.4, "mean_absolute_difference_in_changes_between_members_as_percent_of_their_mean_size": 12.5}, "DD-PBE0 against r²SCAN": {"on_each_member's_sign": {"agree": 3, "disagree": 0}, "on_each_pair's_order": {"agree": 3, "disagree": 0}, "mean_difference": -0.267, "mean_absolute_difference_as_percent_of_the_mean_size": 3.2, "mean_absolute_difference_in_changes_between_members_as_percent_of_their_mean_size": 20.8}, "HISS against r²SCAN": {"on_each_member's_sign": {"agree": 3, "disagree": 0}, "on_each_pair's_order": {"agree": 3, "disagree": 0}, "mean_difference": -0.867, "mean_absolute_difference_as_percent_of_the_mean_size": 10.5, "mean_absolute_difference_in_changes_between_members_as_percent_of_their_mean_size": 33.3}, "HSE06, relaxed against r²SCAN": {"on_each_member's_sign": {"agree": 3, "disagree": 0}, "on_each_pair's_order": {"agree": 3, "disagree": 0}, "mean_difference": -0.2, "mean_absolute_difference_as_percent_of_the_mean_size": 2.4, "mean_absolute_difference_in_changes_between_members_as_percent_of_their_mean_size": 12.5}}}, {"quantity": "the mean over sites of the barrier of the lowest hop found at charge 0 (H₂ moves to another place), in eV", "methods_and_checks": ["Plane-wave PAW DFT, in periodic amorphous cells of about 72 metal atoms that a learned potential quenched and r²SCAN relaxed. r²SCAN found the structures, and the hybrids are single points there. DD-PBE0 has 1/ε∞ of exact exchange, and HISS is a double range-separated hybrid. \"HSE06, relaxed\" is no single point, but has each structure converged again in HSE06. At each charge DFT relaxed starting structures about the site, and for a full shell that stayed there a learned potential proposed more. The lowest form at the site was taken, which needn't be the lowest in the cell. Where hops were searched, it then settled, step by step, into any lower minimum that it reaches with its electrons kept, either over less than 0.2 eV or, if that minimum is no hop away, by a way no higher than its lowest hop. Values are for the settled form unless they say otherwise. Only intact H₂ was searched, and a split pair may lie lower. Its turning is treated as a harmonic vibration, which is crude in a wide void. A hop moves an O or H by over 1.5 Å to another site, or changes what an H is bonded to. It keeps any trapped electrons at every minimum and saddle on its way, and in r²SCAN has a barrier back of at least 0.15 eV. Its barrier is r²SCAN's highest saddle over the start, with no zero-point energy or correction for images. Where it has several, those within 0.1 eV of that one were tested too, and some lower ones, as where its prefactor is large. Its rate adds the waiting time over any of them that lengthens the wait by a quarter or more in some method. An untested one may still be the slowest. A rate is along that one way, and counts no time in any minimum but the start. A hop's end may fall further. A single hop may be undone, so these aren't the activation energies of diffusion. A hop is a site's lowest of its sort in r²SCAN, even where the defect would sooner ionise. A site has no value where none of that sort was converged, and may have none where its search suggests a lower one, so those that have one needn't be typical. Nor has it one in a method in which the hop is shallow, with a filled level at its start or a counted saddle over the conduction edge or within 0.3 eV of it. Two sites of a cell that give the same values, as where they lead to one form, count once. The methods share their sites, so they can agree on a difference that is only the sites' scatter, and the margin is only about one standard error of a difference. Against the RPA at the same structures, 36 barriers of defects with H were on average 12% lower in r²SCAN, and 7 to 8% in HSE06 and DD-PBE0, while HISS's scattered by 12%. For 24 of bare vacancies, the root mean square difference was 5% in HSE06 and DD-PBE0, 10% in r²SCAN and 14% in HISS. Converged again in cells eight times as large, in r²SCAN at the lower cutoff, 61 barriers moved by 0.10 eV (root mean square; 12% of their mean), and most where the defect rearranges the film widely. Nine more had saddles whose filled level lay over r²SCAN's conduction edge or within 0.3 eV of it, and at least four of those ionised. Even with their electrons kept at the defect, the nine fell by 25% on average (17% in HSE06 at those structures), and two by over 75%. We found no measured barrier or rate that is known to be this defect's, so these values are unchecked. Models of films' anneals and transistors' drift that were built on like calculations have missed their tests against measurements."], "members": [{"member": "In:Ga:Zn = 1:0:2, cooled at 10 K/ps", "note": "Over 5 of 7 sites, with a standard error of about 0.11.", "r²SCAN": 1.11, "HSE06": 1.12, "DD-PBE0": 1.12, "HISS": 1.15, "HSE06, relaxed": 1.12}, {"member": "In:Ga:Zn = 1:1:2, cooled at 30 K/ps", "note": "Over 7 of 8 sites, with a standard error of about 0.17.", "r²SCAN": 0.89, "HSE06": 0.9, "DD-PBE0": 0.9, "HISS": 0.93, "HSE06, relaxed": 0.9}, {"member": "In:Ga:Zn = 1:3:2, cooled at 10 K/ps", "note": "Over 8 of 8 sites, with a standard error of about 0.10.", "r²SCAN": 0.95, "HSE06": 0.94, "DD-PBE0": 0.94, "HISS": 0.93, "HSE06, relaxed": 0.95}], "agreement": {"margin": 0.24, "all methods": {"on_each_member's_sign": {"agree": 3, "disagree": 0}, "on_each_pair's_order": {"agree": 0, "disagree": 0, "too_close_to_tell": 3}}, "HSE06 against r²SCAN": {"on_each_member's_sign": {"agree": 3, "disagree": 0}, "on_each_pair's_order": {"agree": 0, "disagree": 0, "too_close_to_tell": 3}, "mean_difference": 0.00333, "mean_absolute_difference_as_percent_of_the_mean_size": 1.0, "mean_absolute_difference_in_changes_between_members_as_percent_of_their_mean_size": null}, "DD-PBE0 against r²SCAN": {"on_each_member's_sign": {"agree": 3, "disagree": 0}, "on_each_pair's_order": {"agree": 0, "disagree": 0, "too_close_to_tell": 3}, "mean_difference": 0.00333, "mean_absolute_difference_as_percent_of_the_mean_size": 1.0, "mean_absolute_difference_in_changes_between_members_as_percent_of_their_mean_size": null}, "HISS against r²SCAN": {"on_each_member's_sign": {"agree": 3, "disagree": 0}, "on_each_pair's_order": {"agree": 0, "disagree": 0, "too_close_to_tell": 3}, "mean_difference": 0.02, "mean_absolute_difference_as_percent_of_the_mean_size": 3.4, "mean_absolute_difference_in_changes_between_members_as_percent_of_their_mean_size": null}, "HSE06, relaxed against r²SCAN": {"on_each_member's_sign": {"agree": 3, "disagree": 0}, "on_each_pair's_order": {"agree": 0, "disagree": 0, "too_close_to_tell": 3}, "mean_difference": 0.00667, "mean_absolute_difference_as_percent_of_the_mean_size": 0.7, "mean_absolute_difference_in_changes_between_members_as_percent_of_their_mean_size": null}}}, {"quantity": "the mean over sites of log10 of the rate per second of the lowest hop found at charge 0 (H₂ moves to another place), at 400 °C", "methods_and_checks": ["Plane-wave PAW DFT, in periodic amorphous cells of about 72 metal atoms that a learned potential quenched and r²SCAN relaxed. r²SCAN found the structures, and the hybrids are single points there. DD-PBE0 has 1/ε∞ of exact exchange, and HISS is a double range-separated hybrid. \"HSE06, relaxed\" is no single point, but has each structure converged again in HSE06. At each charge DFT relaxed starting structures about the site, and for a full shell that stayed there a learned potential proposed more. The lowest form at the site was taken, which needn't be the lowest in the cell. Where hops were searched, it then settled, step by step, into any lower minimum that it reaches with its electrons kept, either over less than 0.2 eV or, if that minimum is no hop away, by a way no higher than its lowest hop. Values are for the settled form unless they say otherwise. Only intact H₂ was searched, and a split pair may lie lower. Its turning is treated as a harmonic vibration, which is crude in a wide void. A hop moves an O or H by over 1.5 Å to another site, or changes what an H is bonded to. It keeps any trapped electrons at every minimum and saddle on its way, and in r²SCAN has a barrier back of at least 0.15 eV. Its barrier is r²SCAN's highest saddle over the start, with no zero-point energy or correction for images. Where it has several, those within 0.1 eV of that one were tested too, and some lower ones, as where its prefactor is large. Its rate adds the waiting time over any of them that lengthens the wait by a quarter or more in some method. An untested one may still be the slowest. A rate is along that one way, and counts no time in any minimum but the start. A hop's end may fall further. A single hop may be undone, so these aren't the activation energies of diffusion. A hop is a site's lowest of its sort in r²SCAN, even where the defect would sooner ionise. A site has no value where none of that sort was converged, and may have none where its search suggests a lower one, so those that have one needn't be typical. Nor has it one in a method in which the hop is shallow, with a filled level at its start or a counted saddle over the conduction edge or within 0.3 eV of it. Rates are from harmonic transition-state theory with quantum modes and no thermal expansion, times Skodje and Truhlar's tunnelling factor for a parabolic barrier. A prefactor is one saddle's rate divided by exp(−barrier/kT), so it includes the zero-point energy, which the barrier leaves out. Every method's rate has r²SCAN's prefactor, in which any other mode within 15 cm⁻¹ of zero counts as 15. Two sites of a cell that give the same values, as where they lead to one form, count once. The methods share their sites, so they can agree on a difference that is only the sites' scatter, and the margin is only about one standard error of a difference. Against the RPA at the same structures, 36 barriers of defects with H were on average 12% lower in r²SCAN, and 7 to 8% in HSE06 and DD-PBE0, while HISS's scattered by 12%. For 24 of bare vacancies, the root mean square difference was 5% in HSE06 and DD-PBE0, 10% in r²SCAN and 14% in HISS. Converged again in cells eight times as large, in r²SCAN at the lower cutoff, 61 barriers moved by 0.10 eV (root mean square; 12% of their mean), and most where the defect rearranges the film widely. Nine more had saddles whose filled level lay over r²SCAN's conduction edge or within 0.3 eV of it, and at least four of those ionised. Even with their electrons kept at the defect, the nine fell by 25% on average (17% in HSE06 at those structures), and two by over 75%. We found no measured barrier or rate that is known to be this defect's, so these values are unchecked. Models of films' anneals and transistors' drift that were built on like calculations have missed their tests against measurements."], "members": [{"member": "In:Ga:Zn = 1:0:2, cooled at 10 K/ps", "note": "Over 5 of 7 sites, with a standard error of about 0.80.", "r²SCAN": 4.0, "HSE06": 3.9, "DD-PBE0": 3.9, "HISS": 3.6, "HSE06, relaxed": 3.9}, {"member": "In:Ga:Zn = 1:1:2, cooled at 30 K/ps", "note": "Over 7 of 8 sites, with a standard error of about 1.41.", "r²SCAN": 5.5, "HSE06": 5.4, "DD-PBE0": 5.4, "HISS": 5.2, "HSE06, relaxed": 5.4}, {"member": "In:Ga:Zn = 1:3:2, cooled at 10 K/ps", "note": "Over 8 of 8 sites, with a standard error of about 0.79.", "r²SCAN": 4.9, "HSE06": 5.0, "DD-PBE0": 5.0, "HISS": 5.1, "HSE06, relaxed": 5.0}], "agreement": {"margin": 2.0, "all methods": {"on_each_member's_sign": {"agree": 3, "disagree": 0}, "on_each_pair's_order": {"agree": 0, "disagree": 0, "too_close_to_tell": 3}}, "HSE06 against r²SCAN": {"on_each_member's_sign": {"agree": 3, "disagree": 0}, "on_each_pair's_order": {"agree": 0, "disagree": 0, "too_close_to_tell": 3}, "mean_difference": -0.0333, "mean_absolute_difference_as_percent_of_the_mean_size": 2.1, "mean_absolute_difference_in_changes_between_members_as_percent_of_their_mean_size": null}, "DD-PBE0 against r²SCAN": {"on_each_member's_sign": {"agree": 3, "disagree": 0}, "on_each_pair's_order": {"agree": 0, "disagree": 0, "too_close_to_tell": 3}, "mean_difference": -0.0333, "mean_absolute_difference_as_percent_of_the_mean_size": 2.1, "mean_absolute_difference_in_changes_between_members_as_percent_of_their_mean_size": null}, "HISS against r²SCAN": {"on_each_member's_sign": {"agree": 3, "disagree": 0}, "on_each_pair's_order": {"agree": 0, "disagree": 0, "too_close_to_tell": 3}, "mean_difference": -0.167, "mean_absolute_difference_as_percent_of_the_mean_size": 6.2, "mean_absolute_difference_in_changes_between_members_as_percent_of_their_mean_size": null}, "HSE06, relaxed against r²SCAN": {"on_each_member's_sign": {"agree": 3, "disagree": 0}, "on_each_pair's_order": {"agree": 0, "disagree": 0, "too_close_to_tell": 3}, "mean_difference": -0.0333, "mean_absolute_difference_as_percent_of_the_mean_size": 2.1, "mean_absolute_difference_in_changes_between_members_as_percent_of_their_mean_size": null}}}]}